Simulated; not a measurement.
{"formula": "Cm2SBr4", "space_group": "C2/c", "property": "band gap", "method": {"name": "HSE06, without phonons or spin–orbit coupling, but for the values that name the coupling", "program": "dft", "known_error": "We have no test on such magnets, and in our tests on four magnetic dioxides of actinides HSE06 missed the measured gap by 0.3 eV on average."}, "notes": ["Whether the gap is direct is judged in the zone of the magnetic cell, which is twice as large as the crystal's primitive cell and folds its bands.", "That is with the moments along c, and is only an estimate, since a magnet's band edges may be other states in the two methods.", "The remaining notes are on the crystal's structure and ground state.", "Nearly all the compounds of Cm from which the hull is built are copies of like elements' compounds, so a missing competing phase is likelier than usual.", "r²SCAN+rVV10 can choose the wrong magnetic order, or give one to a crystal that really has none."], "caution": "The crystal's structure or ground state is in some doubt; see the notes after the results.", "values": {"band_gap_eV": 4.07, "gap_type": "direct", "least_direct_gap_eV": 4.07, "band_gap_with_spin_orbit_eV": 3.74}, "structure": {"cell": {"a": 15.872, "b": 6.689, "c": 7.231, "beta": 98.12}, "sites": [["Cm", "8f", 0.1018, 0.1982, 0.0722], ["S", "4e", 0, 0.9392, 0.25], ["Br", "8f", 0.0897, 0.3879, 0.4322], ["Br", "8f", 0.2184, 0.0857, 0.8118]], "relaxed_in": "r²SCAN+rVV10", "starting_structure": "a guess, made by putting other elements into another crystal's structure, with its cell estimated from like compounds, by learned potentials and a fit to DFT's volumes"}, "ground_state": {"method": "r²SCAN+rVV10", "program": "dft", "energy_above_hull_meV_per_atom": 7, "band_gap_eV": 2.92, "band_gap_with_spin_orbit_eV": 2.59, "magnetic_order": "antiferromagnetic"}, "notes_on_the_results": {"notes": ["The gap with spin–orbit coupling is HSE06's, less the 0.33 eV that the coupling takes from the gap in r²SCAN+rVV10 on this structure.", "The remaining notes are on the crystal's structure and ground state.", "The ground state's band edges weren't searched for again with spin–orbit coupling, so its gap with that may be too wide."]}, "run_times": {"this_property": ["HSE06 single point with band energies (28 atoms, 12 k-points, bands at 7 k-points, spin-polarised): 15 min on 32 vCPUs (Intel Xeon)."]}}